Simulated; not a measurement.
{"formula": "Ba3Ir4Sn4", "space_group": "I-43m", "property": "relaxed structure and formation energy", "method": {"name": "r²SCAN", "program": "dft", "known_error": "On alloys and other crystals with few anions or none in our tests, it missed measured formation enthalpies by 0.05 eV per atom and volumes by 1.5% on average. Its competing phases and elements may have used any of our builds. Put on one zero, their energies agreed within 0.13 meV per atom in nine of ten, but about one magnetic run in fifty ended in another state."}, "notes": ["A learned potential took the relaxation's first steps, and DFT finished it. No distortion of lower symmetry was looked for, except any that an order of spins or orbitals brings, so the crystal may be unstable against one.", "The values with spin–orbit coupling rest on a further run, with no atom moved. All the others leave it out.", "The hull is built from a list of measured and predicted phases of these elements, in the same method. Most of those were relaxed by a learned potential and then loosely by DFT, which in a few left the potential's cell as it was.", "In our tests the cohesive energies of 22 transition metals missed by 0.4 eV per atom on average, and a compound carries its elements' errors in proportion.", "The states at the Fermi level are averaged over about 0.1 eV.", "The formation energy is relative to bcc Ba, fcc Ir and grey Sn.", "Our list of phases has no other structure of this formula, so none was compared.", "r²SCAN puts grey tin, the reference for Sn, about 0.1 eV per atom too far below white tin, the metal (against the real difference in Mehl et al., arXiv:2010.07168). So a metal's formation energy can be about 0.1 eV too high for each Sn atom, as our fit to measured intermetallics also finds, with a wide scatter. That changes its energy above the hull only where elemental Sn is a competing phase."], "values": {"formation_energy_eV_per_atom": -0.55, "energy_above_hull_meV_per_atom": 0, "cohesive_energy_eV_per_atom": 4.88, "band_gap_eV": 0.0, "states_at_fermi_level_per_eV_per_atom": 0.64, "unenhanced_sommerfeld_coefficient_mJ_per_K2_per_mol_of_atoms": 1.51, "density_g_per_cm3": 9.8, "volume_Å3_per_atom": 25.5, "magnetic_order": "none", "formation_energy_with_spin_orbit_eV_per_atom": -0.542, "band_gap_with_spin_orbit_eV": 0.0, "states_at_fermi_level_with_spin_orbit_per_eV_per_atom": 0.62, "dimensions_of_bonding": 3, "is_polar": false, "nearest_neighbours_Å": {"Ir–Sn": 2.64, "Ba–Sn": 3.39}, "neighbours": {"Ba": "8 Sn (4 at 3.39 and 4 at 3.92 Å), 4 Ir at 3.43 Å and 4 Ba at 4.12 Å", "Ir": "4 Sn (1 at 2.64 and 3 at 2.73 Å), 3 Ir at 2.85 Å and 3 Ba at 3.43 Å", "Sn": "4 Ir (1 at 2.64 and 3 at 2.73 Å) and 6 Ba (3 at 3.39 and 3 at 3.92 Å)"}, "lowest_mixture_of_other_formulas": [{"formula": "BaIrSn2", "space_group": "Cmcm", "share_of_atoms": 0.727, "formation_energy_eV_per_atom": -0.611, "structure_is_by_analogy": true}, {"formula": "BaIr2", "space_group": "P4_332", "share_of_atoms": 0.273, "formation_energy_eV_per_atom": -0.362, "structure_is_by_analogy": true}], "energy_above_that_mixture_meV_per_atom": -7}, "structure": {"cell": {"a": 8.247}, "sites": [["Ba", "6b", 0, 0.5, 0.5], ["Ir", "8c", 0.1222, 0.1222, 0.1222], ["Sn", "8c", 0.3069, 0.3069, 0.3069]], "relaxed_in": "r²SCAN", "before_relaxation": {"source": "a calculated one, made by putting other elements into a structure from the Materials Project or the Crystallography Open Database and relaxing it with the learned potential PET-OMat", "space_group": "I-43m", "cell": {"a": 8.319}, "sites": [["Ba", "6b", 0, 0.5, 0.5], ["Ir", "8c", 0.1233, 0.1233, 0.1233], ["Sn", "8c", 0.3075, 0.3075, 0.3075]]}}, "notes_on_the_results": {"notes": ["The relaxed crystal is itself among the listed phases, one built by analogy with a form of Sr₃Ir₄Sn₄.", "No lower state came from starting with parallel or opposed spins."]}, "run_times": {"relaxation_and_ground_state": ["The learned potential PET-MAD, first guess at the structure, which DFT may not use (11 atoms): 13 s on 4 vCPUs (AMD EPYC).", "r²SCAN single point, 10 runs: from 8 s (11 atoms, 5×5×5 k-mesh, light settings) to 33 s (11 atoms, 5×5×5 k-mesh, spin-polarised, light settings) on 4 vCPUs (AMD EPYC), summing to 2.7 min.", "r²SCAN single point, 2 runs (22 atoms, spin-polarised, light settings): 14 s (54 k-points) and 25 s (108 k-points) on 16 vCPUs (AMD EPYC).", "r²SCAN relaxation (11 atoms, 6×6×6 k-mesh, 4 steps): 9 s on 16 vCPUs (AMD EPYC).", "r²SCAN single point with band energies (11 atoms, 6×6×6 k-mesh, bands at 47 k-points): 27 s on 4 vCPUs (AMD EPYC).", "r²SCAN single point with density of states (11 atoms, 4×4×4 k-mesh, 8×8×8 k-mesh for the density of states): 19 s on 4 vCPUs (AMD EPYC).", "r²SCAN+SOC single point with density of states (11 atoms, 4×4×4 k-mesh, 8×8×8 k-mesh for the density of states): 21 s on 16 vCPUs (AMD EPYC).", "Together these used 33 vCPU-minutes."]}}